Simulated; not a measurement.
{"step": "Al(acac)Cl* → AlCl* + acac*", "abbreviations": {"acac": "acetylacetonate, C5H7O2"}, "face": "θ-CuAl₂(001)", "about": "Part of a network of reactions for the thermal atomic layer deposition of CuAl2 on itself. The slab was cut from the crystal at rev-vdW-DF2's lattice (a = 6.044, c = 4.870 Å), and is 7.1 Å thick, with its lowest 55% of atoms held and Al outermost. In rev-vdW-DF2 it had the lowest surface energy of 29 endings of 9 low-index faces that aren't polar, each in its smallest cell, at chemical potentials midway between those of the film's equilibria with its two neighbouring solids. In rev-vdW-DF2's tests of this slab with Cl, CO and an adatom, a finer k-mesh than the energies' moved an energy of adsorption by up to 0.07 eV (5.8%), a wider cell (where the site was the same) by 0.02 eV (1.8%), and more held layers by 0.10 eV (8.0%), where the percentages are of those energies' mean size. The film is taken to be this form of the crystal, though it may grow in another, or be amorphous.", "method": "Plane-wave PAW DFT in our DFT code. rev-vdW-DF2 made the structures and vibrations, from starts that learned potentials proposed, and r²SCAN+rVV10, optB88-vdW and RPBE are single points on those structures. optB88-vdW is close kin to rev-vdW-DF2, so their agreement shows little, and RPBE has no dispersion, so it binds large fragments too weakly. A star marks what is adsorbed. Each fragment is alone in its cell on a clean face, where a film that grows is crowded and rough. Energies are electronic, with no zero-point energy unless they say so. The slab is Al64Cu24, with its lowest 48 atoms held, in a cell of 1.46 nm² by 25 Å, with a dipole correction. Its k-mesh is 3×3 for structures and 3×3 for energies, which are extrapolated from a Gaussian smearing of 0.2 eV. Each energy had a search for lower electronic states. rev-vdW-DF2's also tested for a magnet, and the other methods have spin only where it found one. Wavenumbers are with the slab held still, so by the reduced mass the stretch of a bond to one of its atoms is too low, by up to about half where that atom is much the lighter. Reactants and products are each at their lowest found, and apart, from runs that aren't among those timed here. Atoms count as bonded within 1.22 times the sum of their covalent radii plus 0.1 Å, and hollows of different stacking aren't told apart.", "search": "The learned potential PET-MAD began 32 scans, and refined the lowest, which it also tried at 24 other places. Another learned potential climbed from 32 copies of the lowest tops. DFT tried 3 of the lowest paths, and a lower one may exist. Moves between sites and conformers are taken to be faster than the step. One calculator jumped between all these structures, which is the likely cause of any warning on its trajectory's energy.", "known_errors": ["Against 15 barriers of small molecules on Ru, Rh, Ir and NiAl, derived from measurements (three are those of functionals that match molecular beams, one of them RPBE), the mean absolute error was 0.41 eV (46% of the mean size) in rev-vdW-DF2, 0.50 (55%) in r²SCAN+rVV10, 0.35 (39%) in optB88-vdW and 0.16 (18%) in RPBE. On average rev-vdW-DF2 put the 7 from the gas 0.56 eV (77%) too low, the 5 splittings on the surface 0.29 eV (31%) too low and the 3 recombinations 0.28 eV (22%) too high. In rev-vdW-DF2, 29 differences between them of over 0.2 eV (0.87 on average) were 58% off, and 86% had the right sign. So rev-vdW-DF2 missed our pass mark (0.2 eV and 25%, with differences under 50% off and 85% right in sign). RPBE met it. Trends between faces are barely tested. No measured case had a halogen, a precursor or a large ligand, or was on Mo or a silicide.", "In all 26 whole reactions that were checked against tabulated enthalpies (of metal halides, carbonyls and RuO₄), all four methods put the way from the gaseous precursor to the film too far uphill, by a mean 1.6 to 1.9 eV a molecule (47% to 57% of the mean size). Their spread doesn't show this error, and how it's shared among the steps is unknown.", "A random 162 steps were searched again on PET-MAD alone, about three times as hard and from another seed. In rev-vdW-DF2 its top was over 0.1 eV lower (about 14% of a typical barrier) in 24, and that much higher in 11. Only 10 of the lower ones were converged saddles that lead to the products, and those were at most 0.5 eV lower.", "As a test of the program alone, VASP made r²SCAN+rVV10 single points on the same structures for 1099 steps of smaller fragments without spin. Its barriers differed from our DFT code's by a mean 0.004 eV (0.6% of their mean size), and by at most 0.03."], "outcome": "The top is a saddle that was converged on DFT's forces, with a negative curvature along its mode. DFT relaxations from its two sides gave the structures before and after it. Those could stop at 0.05 eV/Å, so either may be a shelf and no true minimum. It's the highest point of a path of several stages, not all of which DFT followed. The reactants are still whole on both sides of this saddle, so it only changes how they're bound. A further search went on from there towards the products, and its top lies 0.02 eV lower in rev-vdW-DF2.", "top_above_the_reactants_eV": {"rev-vdW-DF2": 0.74, "r²SCAN+rVV10": 0.85, "optB88-vdW": 0.79, "RPBE": 0.79, "range": "0.11 eV, 14% of their mean size (0.11 eV without RPBE)"}, "reaction_energy_eV": {"rev-vdW-DF2": 0.61, "r²SCAN+rVV10": 0.74, "optB88-vdW": 0.7, "RPBE": 0.62, "range": "0.13 eV, 19% of their mean size (0.13 eV without RPBE)", "signs": "agree"}, "rates": {"about": "By transition-state theory, at kT/h over the highest in free energy of the top and the two sides, with no tunnelling, diffusion or count of equivalent paths. Where two fragments meet, a constant is per site, and is to be multiplied by both coverages. The adsorbate's atoms vibrate harmonically on a rigid slab, with imaginary modes and those under 50 cm⁻¹ raised to that, which understates the entropy of what is loosely bound.", "°C": [200, 300, 400], "forward": {"rev-vdW-DF2_zero_point_change_to_the_top_eV": -0.03, "rev-vdW-DF2_prefactor_over_the_top_at_300_°C_per_s": "4.9e+12", "log10_rate_constant_per_s": {"rev-vdW-DF2": [5.0, 6.4, 7.3], "r²SCAN+rVV10": [3.9, 5.4, 6.5], "optB88-vdW": [4.5, 5.9, 7.0], "RPBE": [4.6, 6.0, 7.0], "range": [1.1, 1.0, 0.8], "range_without_RPBE": [1.1, 1.0, 0.8]}}, "backward": {"rev-vdW-DF2_zero_point_change_to_the_top_eV": 0.02, "rev-vdW-DF2_prefactor_over_the_top_at_300_°C_per_s": "2.3e+12", "log10_rate_constant_per_s": {"rev-vdW-DF2": [10.8, 11.1, 11.3], "r²SCAN+rVV10": [11.0, 11.3, 11.4], "optB88-vdW": [11.2, 11.4, 11.5], "RPBE": [10.4, 10.7, 11.0], "range": [0.8, 0.7, 0.5], "range_without_RPBE": [0.4, 0.3, 0.2]}}}, "in_rev-vdW-DF2": {"apart": {"Al(acac)Cl*": "Al to 3 Al; O to 1 Al (×2); C to 1 Al", "AlCl*": "Al to 4 Al and 1 Cu; Cl to 1 Al", "acac*": "C to 1 Al (×2); O to 2 Al; O to 1 Al"}, "along_the_path": {"before": {"eV_against_the_top_on_the_structures_mesh": -0.74, "parting_Al1–O7_Å": 1.88, "bonded": "Al to 3 Al; O to 1 Al (×2); C to 1 Al"}, "top": {"eV_against_the_top_on_the_structures_mesh": 0.0, "parting_Al1–O7_Å": 1.86, "bonded": "Al to 2 Al; O to 1 Al; C to 1 Al; O to 2 Al"}, "after": {"eV_against_the_top_on_the_structures_mesh": -0.18, "parting_Al1–O7_Å": 1.9, "bonded": "Al to 3 Al; O to 1 Al; C to 1 Al; O to 2 Al"}}, "at_the_top": {"bonds_to_the_slab_Å": {"Al1–Al(s)": [2.56, 2.96], "O7–Al(s)": [1.93], "C10–Al(s)": [2.09], "O15–Al(s)": [1.84, 1.96]}, "own_bonds_Å": {"C2–C6": 1.49, "Al1–O7": 1.86, "C6–O7": 1.42, "C6–C8": 1.35, "C8–C10": 1.48, "C10–C11": 1.52, "C10–O15": 1.51, "Al1–Cl16": 2.14}, "bader_charge_e": -2.38, "bader_charges_e": {"Al1": 1.04, "C2": 0.04, "C6": 0.37, "O7": -1.46, "C8": -0.04, "C10": -0.17, "C11": 0.02, "O15": -1.44, "Cl16": -0.82}, "work_function_eV": {"clean": 4.06, "with_it": 4.13}, "largest_move_of_a_slab_atom_Å": 0.33, "wavenumbers_cm-1": "30i 59 63 93 108 130 144 165 186 218 229 239 254 280 327 389 442 476 491 503 526 597 689 715 816 849 915 982 1007 1021 1056 1131 1159 1267 1346 1361 1411 1419 1427 1433 1643 2904 2917 2964 2976 2998 3034 3065", "structure_Å": "Al1 0.00 0.00 2.38; C2 0.45 -3.44 3.80; H3 1.10 -4.05 4.43; H4 -0.22 -4.11 3.22; H5 -0.20 -2.83 4.45; C6 1.24 -2.57 2.90; O7 0.44 -1.78 2.04; C8 2.59 -2.53 2.80; H9 3.14 -3.20 3.46; C10 3.45 -1.68 1.94; C11 4.44 -0.89 2.79; H12 5.04 -1.59 3.39; H13 5.13 -0.30 2.18; H14 3.91 -0.22 3.49; O15 2.58 -0.69 1.19; Cl16 -0.33 0.16 4.48; Al(s) 0.19 1.40 0.25; Al(s) 1.18 -1.70 0.26; Al(s) 4.27 -2.68 0.30; Al(s) 3.36 0.42 -0.05"}}, "doubts": ["Some of these results are doubtful; see the notes after them."], "notes_on_the_results": {"doubts": ["Al(acac)Cl* moves an atom of the slab by 0.79 Å, so it doesn't simply lie on the face as that was cut.", "acac* moves an atom of the slab by 0.8 Å, so it doesn't simply lie on the face as that was cut."]}, "run_times": ["a search for a fragment's poses with the learned potential PET-MAD (104 atoms): 632 s on 16 vCPUs (AMD EPYC).", "a search for a step's saddles with the learned potential PET-MAD, 2 runs (104 atoms): 2,000 to 2,038 s each on 16 vCPUs (AMD EPYC).", "rev-vdW-DF2 search for a saddle and its ends in our DFT code, with the learned potential PET-MAD choosing the steps, 3 runs (104 atoms): 1,190 to 1,600 s each on 16 vCPUs (AMD EPYC).", "rev-vdW-DF2 relaxation of a slab in our DFT code (88 atoms): 45 s on 16 vCPUs (AMD EPYC).", "rev-vdW-DF2 single point on a slab in our DFT code, with a search for lower electronic states, 3 runs (88 to 104 atoms): 29 to 374 s each on 16 vCPUs (AMD EPYC).", "r²SCAN+rVV10 single point on a slab in our DFT code, with a search for lower electronic states, 2 runs (88 to 104 atoms): 112 to 205 s each on 16 vCPUs (AMD EPYC).", "optB88-vdW single point on a slab in our DFT code, with a search for lower electronic states, 2 runs (88 to 104 atoms): 32 to 80 s each on 16 vCPUs (AMD EPYC).", "RPBE single point on a slab in our DFT code, with a search for lower electronic states, 2 runs (88 to 104 atoms): 34 to 57 s each on 16 vCPUs (AMD EPYC).", "searches for saddles and their ends with a learned potential, and not DFT (104 atoms): 13 s on one shared H100.", "rev-vdW-DF2 force constants of an adsorbate by finite differences in our DFT code, 3 runs (104 atoms): 618 to 1,350 s each on 16 vCPUs (AMD EPYC)."]}